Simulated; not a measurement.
{"formula": "Ba2MnNbS6", "space_group": "Fm-3m", "property": "magnetic moments under pressure", "method": {"name": "r²SCAN, from cells of slightly less and more volume with the shape and atoms relaxed, at 0 K", "program": "dft", "known_error": "In our tests of r²SCAN on three strongly magnetic metals, the net moment's fall with pressure was within 12% of the measured one in two of them, but three times too small in YFe₂, and in 29 crystals whose d ln m/d ln V was 1 or more, another meta-GGA found no magnetic order in half, and typically differed by a factor of two in the rest."}, "notes": ["The remaining notes are on the crystal's structure and ground state.", "Without a U, r²SCAN can turn an insulating sulfide or selenide with moments into a metal, as r²SCAN did GaV₄S₈ in our tests, though most such metals had no gap in HSE06 either.", "r²SCAN can give a metal moments that are too large, or that the real one lacks, and can choose the wrong order."], "caution": "Some of these results are doubtful; see the notes after them.", "values": {"log_moment_slope_with_log_volume": 0.63, "hydrostatic_bulk_modulus_GPa": 65.2}, "structure": {"cell": {"a": 9.712}, "sites": [["Ba", "8c", 0.25, 0.25, 0.25], ["Mn", "4a", 0, 0, 0], ["Nb", "4b", 0.5, 0.5, 0.5], ["S", "24e", 0.2495, 0, 0]], "relaxed_in": "r²SCAN", "starting_structure": "a calculated one from the Open Quantum Materials Database"}, "ground_state": {"method": "r²SCAN", "program": "dft", "energy_above_hull_meV_per_atom": 74, "magnetic_order": "antiferromagnetic"}, "notes_on_the_results": {"notes": ["With 2% less and more volume (steps of 0.02 in ln V), and the shape and atoms relaxed, in the same magnetic order, the pressure changes by +1.36 and −1.25 GPa, which is a bulk modulus of 65.2 GPa.", "The integral of the spin density's size, which is 0.46 μB per atom, changes by −1.32% when squeezed and by +1.22% when stretched, so d ln m/d ln V is 0.63.", "Its elastic constants didn't settle whether the structure is mechanically stable, and these results are for it with its symmetry kept."]}, "run_times": {"this_property": ["r²SCAN relaxation in a fixed cell, 5 runs (20 atoms, 245 k-points, spin-polarised): from 22 s (2 steps) to 35 s (3 steps) on 16 vCPUs (Intel Xeon), summing to 2.5 min."]}}